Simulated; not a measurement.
{"title": "First ligand exchange, on α-cristobalite SiO₂(101) with 4.9 single silanols per nm²: Pd(hfac)₂ binds at O–H and loses hfac as Hhfac", "sort": "first ligand exchange", "process": "Steps of this sort occur in a precursor's half-cycle of atomic layer deposition. These molecules and this surface are one of many combinations that were calculated for comparison, and need not be a working process.", "equation": "O–H* + Pd(hfac)₂ → O–Pd(hfac)* + Hhfac", "notation": "A star marks what is bound to the surface. hfac is hexafluoroacetylacetonato.", "surface": "α-cristobalite SiO₂(101) with 4.9 single silanols per nm²", "molecules": ["Pd(hfac)₂, bis(hexafluoroacetylacetonato)palladium", "Hhfac, hexafluoroacetylacetone (enol)"], "series": [{"series": "on several surfaces: Pd(hfac)₂ binds at X–H and loses hfac as Hhfac", "what_changes": "the surface", "here": "α-cristobalite SiO₂(101) with 4.9 single silanols per nm²"}, {"series": "on α-cristobalite SiO₂(101) with 4.9 single silanols per nm²: M(hfac)₂ binds at O–H and loses hfac as Hhfac", "what_changes": "the central atom M", "here": "Pd"}, {"series": "on α-cristobalite SiO₂(101) with 4.9 single silanols per nm²: PdL₂ binds at O–H and loses L as HL", "what_changes": "the ligand L", "here": "hfac"}], "method": {"slab": "The slab was cut from the bulk crystal, with two sheets of tetrahedra. Its lowest layers are held at the bulk's places, and their cut bonds are capped with H. Its top was annealed with the learned potential PET-MAD-S 1.6, and r²SCAN+rVV10 then chose among several forms. The cell has r²SCAN+rVV10's own lattice constants. For this record DFT relaxed all but the 40 held atoms of the slab's 112 (Si₃₂H₁₆O₆₄), in a periodic cell of 12.86 by 12.86 Å at 99° (1.63 nm²) that is 27.5 Å high. Any DFT that went into making the slab beforehand, as for its lattice constants, was done in our DFT code, another plane-wave PAW code.", "dft": "Plane-wave PAW DFT in VASP 6.6.1, with a cutoff of 500 eV, the Γ point alone, Gaussian smearing of 0.01 eV and a dipole correction. Each gas is one molecule in a box, at the same cutoff. The PAW datasets are VASP's C_GW_new, F_GW_new, H_GW, O_GW_new, Pd_sv_GW and Si, whose projectors are applied in real space on slabs. Structures were converged on r²SCAN+rVV10's own forces, to 0.03 eV/Å unless a doubt says otherwise, by our optimiser, in which a learned potential only chooses the next point. Each energy is then a single point from a fresh start, with its total moment held at a whole number. Where a closed shell on a slab had orbitals that polarise easily, or a narrow gap, a start with opposed moments was tried too, and a triplet if that won, if the gap was narrow or, in r²SCAN+rVV10, if one atom had filled and empty levels close together. A molecule with a small gap was tried at other total moments. Other methods began from r²SCAN+rVV10's moments, and on a slab kept an open shell's total. The lowest state is given, and that search can miss a lower one. The values in HSE06-D3(BJ), rev-vdW-DF2 and RPBE are such single points on r²SCAN+rVV10's structures, and not those methods' own minima or saddles. RPBE has no dispersion term, so can put a state that dispersion binds, as it does a large adsorbed molecule, far too high. Short launches in RPBE start each run, seed its spins, and print the charges of r²SCAN+rVV10's orbitals, which they then hold still. Their energies and forces, of which VASP can warn, aren't used.", "search": "Paths were searched with the potential PET-MAD (PET-MAD-S 1.6, learned from r²SCAN without spin), with D3(BJ) added. From 16 choices of reacting atoms it relaxed 212 poses with the bonds half made, tried to climb from 44 of them to saddles, and drove the bonds from 20 other starts, and found 7 paths, repeats included. The choices were of these sorts: at an OH bonded to one Si, with that group's own hydrogen; at an OH bonded to one Si, with the proton of a neighbour, an OH bonded to one Si; at an OH bonded to one Si, with that group's own hydrogen, from a start that also touches an OH bonded to one Si. A second learned potential made 181 further searches for saddles and relaxed 200 poses of the adsorbed gas. 4 of the lowest paths were then tried in DFT. A path, or another reaction altogether, may exist."}, "known_errors": ["This sort of step missed our check against measurements. Against 4 measured apparent activation energies, of silanes with silica's OH and of water with Al–CH₃, with zero-point terms added, r²SCAN+rVV10 was off by 0.27 eV on average (31% of their mean size), and too low in 2. On the same structures the error was 0.26 eV (30%) in HSE06-D3(BJ), 0.28 eV (33%) in rev-vdW-DF2, 0.48 eV (56%) in RPBE. Of 5 differences over 0.3 eV between those cases, r²SCAN+rVV10 had the right sign in 3, and was off by 0.45 eV (55%) on average. One reference was measured in supercritical CO₂, and one is our slope through two measured rates. No barrier of a metal precursor, or on a nitride, was checked. As a rough test of energies, one molecule's ligand exchanges in r²SCAN+rVV10 released this share of a whole cycle's measured heat, which includes the film's condensation: 72% for Al₂O₃. These checks, and any counts of repeated searches, are from calculations in our DFT code, another code. On our DFT code's structures for 81 cases, VASP's barriers and energies differed from that code's by a mean 0.016 eV in r²SCAN+rVV10 (1.4% of their mean size), by 0.009 eV or less in HSE06-D3(BJ) and RPBE (under 1%), and by 0.031 eV in rev-vdW-DF2 (3%). In the 38 quickest of 64 cases that were repeated whole, r²SCAN+rVV10's values differed by a median 0.013 eV (1%). But three of those searches ended with another path or site, and had values up to fourfold, or 1.5 eV, apart.", "In 97 random steps of this kind, searched with one potential, a second search with twice the tries found a path more than 0.1 eV lower, or one with no barrier, in 16, where barriers averaged 0.9 eV. Three slower ones hadn't ended, and neither search can find a mechanism that wasn't among its routes.", "In our DFT code, a finer k-mesh moved barriers and reaction energies by under 0.01 eV on average (under 1%), and by 0.17 eV at most.", "Energies are electronic ones, extrapolated to no smearing, with no zero-point, thermal or entropy terms and no spin–orbit coupling. They hold for this slab and coverage, and the slab's size wasn't varied for this case."], "reacting_bonds": {"where_the_product's_search_began": "at an OH bonded to one Si, with the proton of a neighbour, an OH bonded to one Si", "bonds_to_form": ["H109–O133", "Pd113–O98"], "bonds_to_break": ["O105–H109"], "pairs_that_the_search_drew_together": ["H102–O105"], "bonds_free_to_break_or_stay": ["Pd113–O133", "Pd113–O140", "O98–H102"]}, "outcome": "No path for this step was found, so the barrier is unknown. One search ended thus: “The search hadn't ended after 282 DFT calculations.” The product is the lowest that a separate search with the potential found, relaxed by DFT.", "values": [{"quantity": "barrier", "definition": "No path was found.", "eV": null}, {"quantity": "adsorption energy", "definition": "The energy of the adsorbed complex less that of the reactants apart. It's negative where the gas binds, before it reacts. Only places near the reacting sites were searched.", "eV": {"r²SCAN+rVV10": -1.29, "HSE06-D3(BJ)": -1.09, "rev-vdW-DF2": -1.02, "RPBE": 0.68}, "agreement": "The slab's 3 methods with dispersion agree on the sign, and span 0.27 eV, or 21% of r²SCAN+rVV10's value. RPBE, without dispersion, has the opposite sign to r²SCAN+rVV10."}, {"quantity": "reaction energy", "definition": "The energy of the products apart less that of the reactants apart. It's negative where the step releases energy.", "eV": {"r²SCAN+rVV10": 0.45, "HSE06-D3(BJ)": 0.4, "rev-vdW-DF2": 0.53, "RPBE": 1.18}, "agreement": "The slab's 3 methods with dispersion agree on the sign, and span 0.13 eV, or 29% of r²SCAN+rVV10's value. RPBE, without dispersion, has the same sign as r²SCAN+rVV10."}], "notes": ["HSE06-D3(BJ)'s exact exchange is on VASP's coarser grid (PRECFOCK = Fast). "], "states": {"about": "All of these are r²SCAN+rVV10's, unless a key names another method. An atom's number is its place in the cell, and a bonded neighbour is any atom within about 1.3 times the sum of the covalent radii, which at a saddle can be a mere contact. Energies count from the surface before the step, with any arriving gas far away. Stiff vibrations are the harmonic ones above 1300 cm⁻¹, of the atoms around the reacting bonds alone. A slab's gap and edges are those of the whole thin slab at its k-points, surface states and underside included, so they aren't the material's own. Where a molecule has no bound empty level, its LUMO is a state of its box. The dipole is the whole cell's, and is positive where its positive end is on top. Bader's charges are from VASP's smooth valence density, in basins that critic2 found, and in tests lay up to 0.23 e from those of our DFT code (about 6% of Si's, and 10% of H's). Bader's charges are left out where their basins were doubtful, and on a slab with covalent bonds between like atoms, where their signs can mislead. Hirshfeld's are on another scale, and are usually several times smaller. ", "in_order": [{"state": "the surface before the step", "is": "a minimum", "lengths_Å": {"O105–H109": 0.96, "H102–O105": 2.31, "O98–H102": 0.97}, "stiff_vibrations_per_cm": [3706, 3773], "bonded_neighbours_Å": {"O98": "H102 0.97, Si74 1.63", "H102": "O98 0.97", "O105": "H109 0.96, Si81 1.63", "H109": "O105 0.96"}, "bader_charges_e": {"O98": -1.5, "H102": 0.7, "O105": -1.49, "H109": 0.69}, "hirshfeld_charges_e": {"O98": -0.29, "H102": 0.15, "O105": -0.28, "H109": 0.17}, "gap_eV": {"r²SCAN+rVV10": 6.71, "HSE06-D3(BJ)": 7.75}, "band_edges_from_the_vacuum_eV": {"r²SCAN+rVV10": {"highest_filled": -8.31, "lowest_empty": -1.6}, "HSE06-D3(BJ)": {"highest_filled": -9.2, "lowest_empty": -1.44}}, "dipole_e_Å": -0.1}, {"state": "the arriving gas", "is": "a molecule of PdC₁₀H₂O₄F₁₂", "lengths_Å": {"Pd113–O133": 1.98, "Pd113–O140": 1.98}, "stiff_vibrations_per_cm": [1472, 1586], "bonded_neighbours_Å": {"Pd113": "O119 1.98, O140 1.98, O133 1.98, O126 1.98", "O133": "C132 1.26, Pd113 1.98", "O140": "C135 1.26, Pd113 1.98"}, "hirshfeld_charges_e": {"O133": -0.2, "O140": -0.2}, "homo_lumo_gap_eV": {"r²SCAN+rVV10": 2.76, "HSE06-D3(BJ)": 3.84}}, {"state": "the adsorbed complex", "is": "a minimum off the path, the lowest that was found with the gas whole, which may lie at another site", "energy_eV": -1.29, "lengths_Å": {"Pd113–O133": 1.98, "Pd113–O140": 1.98, "O126–H110": 1.94, "O119–H109": 1.97}, "stiff_vibrations_per_cm": [1460, 1588, 3706, 3728], "bonded_neighbours_Å": {"H109": "O105 0.97", "H110": "O106 0.97", "Pd113": "O133 1.98, O140 1.98, O119 1.99, O126 1.99", "O119": "C118 1.27, Pd113 1.99", "O126": "C121 1.27, Pd113 1.99", "O133": "C132 1.27, Pd113 1.98", "O140": "C135 1.26, Pd113 1.98"}, "bader_charges_e": {"H109": 0.7, "H110": 0.69, "Pd113": 1.01, "O119": -1.09, "O126": -1.1, "O133": -1.07, "O140": -1.06, "sum over the atoms from the gas": -0.01}, "hirshfeld_charges_e": {"H109": 0.12, "H110": 0.12, "O119": -0.18, "O126": -0.18, "O133": -0.2, "O140": -0.18}, "gap_eV": {"r²SCAN+rVV10": 2.71, "HSE06-D3(BJ)": 3.76}, "dipole_e_Å": 0.21}, {"state": "the surface after the step", "is": "a minimum", "lengths_Å": {"Pd113–O98": 1.99, "H102–O105": 0.97, "O98–H102": 3.92}, "stiff_vibrations_per_cm": [3723], "bonded_neighbours_Å": {"O98": "Si74 1.61, Pd113 1.99", "H102": "O105 0.97", "O105": "H102 0.97, Si81 1.67, Pd113 2.12", "Pd113": "O119 1.96, O126 1.98, O98 1.99, O105 2.12"}, "hirshfeld_charges_e": {"O98": -0.39, "H102": 0.18, "O105": -0.24}, "gap_eV": {"r²SCAN+rVV10": 2.63, "HSE06-D3(BJ)": 4.01}, "band_edges_from_the_vacuum_eV": {"r²SCAN+rVV10": {"highest_filled": -6.65, "lowest_empty": -4.02}, "HSE06-D3(BJ)": {"highest_filled": -7.54, "lowest_empty": -3.53}}, "dipole_e_Å": 0.04, "other_bonds_since_the_reactants": "O105–Pd113 formed"}, {"state": "the leaving gas", "is": "a molecule of C₅H₂O₂F₆", "lengths_Å": {"H109–O133": 1.02}, "stiff_vibrations_per_cm": [1381, 1547, 1655, 2805], "bonded_neighbours_Å": {"H109": "O133 1.02", "O133": "H109 1.02, C132 1.31", "O140": "C135 1.24"}, "hirshfeld_charges_e": {"H109": 0.13, "O133": -0.14, "O140": -0.19}, "homo_lumo_gap_eV": {"r²SCAN+rVV10": 3.72, "HSE06-D3(BJ)": 4.63}}]}, "structures": {"about": "Positions in Å of the reacting groups and the atoms that hold them, with the vacuum along +z. The slab is periodic in its plane, so two bonded atoms may be printed a cell apart. The minima and saddles are r²SCAN+rVV10's.", "the surface before the step": "Si74 1.20 10.66 12.38; Si81 4.99 12.27 12.74; O98 1.44 11.35 13.84; H102 2.35 11.30 14.18; O105 4.64 11.54 14.15; H109 5.03 10.67 14.31", "the surface after the step": "Si74 1.25 10.71 12.36; Si81 4.99 12.36 12.71; O98 1.61 11.52 13.71; H102 5.39 11.39 14.74; O105 4.66 11.78 14.24; Pd113 2.97 10.66 14.88; F114 -0.48 7.85 15.57; C115 0.46 7.68 16.50; F116 0.73 6.37 16.60; F117 -0.04 8.08 17.68; C118 1.73 8.49 16.19; O119 1.50 9.50 15.45; C120 2.92 8.08 16.78; C121 4.11 8.79 16.69; C122 5.34 8.28 17.45; F123 6.41 8.26 16.64; F124 5.61 9.09 18.48; F125 5.17 7.04 17.93; O126 4.34 9.87 16.07; H127 2.91 7.16 17.35"}, "run_times": ["search for the step's paths with the learned potential PET-MAD and D3(BJ) (141 atoms): 12,345 s on 16 vCPUs (AMD EPYC).", "first guesses at the step's saddles with the learned potential PET-MAD and D3(BJ) (141 atoms): 568 s on 16 vCPUs (AMD EPYC).", "searches for saddles and their ends with a learned potential, and not DFT, 3 runs (141 atoms): 63 to 542 s each on one shared H100.", "turning groups about their bonds, with no energies: 3 s on 4 vCPUs (AMD EPYC).", "relaxations with a learned potential, and not DFT, 2 runs (126 to 141 atoms): 49 to 66 s each on one shared H100.", "checks of the proposed structures with the learned potential PET-MAD and D3(BJ), 2 runs (141 atoms): 111 to 1,603 s each on 8 vCPUs (AMD EPYC, Intel Xeon).", "r²SCAN+rVV10 relaxation in VASP, with the learned potential PET-MAD choosing the steps, 9 runs (112 to 141 atoms): 586 to 9,912 s each on 32 vCPUs (AMD EPYC, Intel Xeon).", "r²SCAN+rVV10 single point in VASP, after a rough start in RPBE, 9 runs (112 to 141 atoms): 365 to 1,057 s each on 32 vCPUs (AMD EPYC, Intel Xeon).", "r²SCAN+rVV10 relaxation of a molecule in VASP, with the learned potential PET-MAD choosing the steps, 6 runs (15 to 29 atoms): 247 to 4,992 s each on 8 vCPUs (AMD EPYC, Intel Xeon).", "r²SCAN+rVV10 single point of a molecule in VASP, after a rough start in RPBE, 3 runs (15 to 29 atoms): 325 to 1,504 s each on 8 vCPUs (AMD EPYC, Intel Xeon).", "r²SCAN+rVV10 search for saddles and their ends in VASP, with the learned potential PET-MAD choosing the steps (141 atoms): 86,471 s on 32 vCPUs (Intel Xeon).", "search for the lowest product with the learned potential PET-MAD and D3(BJ) (141 atoms): 912 s on 16 vCPUs (AMD EPYC).", "rev-vdW-DF2 single point of a molecule in VASP, after a rough start in RPBE, 2 runs (15 to 29 atoms): 489 to 1,145 s each on 8 vCPUs (AMD EPYC).", "RPBE single point of a molecule in VASP, after a rough start in RPBE, 2 runs (15 to 29 atoms): 186 to 1,206 s each on 8 vCPUs (AMD EPYC).", "HSE06-D3(BJ) single point of a molecule in VASP, after a rough start in RPBE, 2 runs (15 to 29 atoms): 89 to 1,752 s each on 8 vCPUs (AMD EPYC, Intel Xeon).", "rev-vdW-DF2 single point in VASP, after a rough start in RPBE, 3 runs (112 to 141 atoms): 248 to 969 s each on 16 vCPUs (AMD EPYC).", "RPBE single point in VASP, after a rough start in RPBE, 3 runs (112 to 141 atoms): 156 to 644 s each on 16 vCPUs (AMD EPYC, Intel Xeon).", "HSE06-D3(BJ) single point in VASP, after a rough start in RPBE, 3 runs (112 to 141 atoms): 624 to 4,202 s each on 32 vCPUs (AMD EPYC).", "r²SCAN+rVV10 force constants by finite differences in VASP, 3 runs (112 to 141 atoms): 3,903 to 8,283 s each on 32 vCPUs (AMD EPYC, Intel Xeon).", "r²SCAN+rVV10 force constants by finite differences in VASP, 2 runs (15 to 29 atoms): 1,977 to 10,553 s each on 8 vCPUs (AMD EPYC, Intel Xeon)."]}